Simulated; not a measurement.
{"formula": "SrPdWO6", "space_group": "P312", "property": "surface energy and band edges", "of": {"face": "(1 1 -2 2)", "termination": "half a plane of O, with O at 0.21 Å, half a plane of O at 1.05 Å and SrPdW at 1.43 Å beneath it as cut"}, "method": {"name": "r²SCAN on a slab, with HSE06 for the band edges that are marked so", "program": "dft", "known_error": "In our tests on ten faces, ionisation energies were on average 0.4 eV off in HSE06 and 0.8 in r²SCAN, and up to 1.1 and 1.7 too low (MgO), and seven faces' affinities 0.3 and 0.4 eV off on average, and up to 0.9 and 1.2; the surface energy is untested."}, "notes": ["The band edges are the crystal's own, and leave out the face's states in the gap.", "The cut isn't flat, but goes round some atoms.", "The cut breaks 8.9 Sr–O (2.53 Å) and 5.9 Pd–O (2.00 Å) bonds per nm², for the two new faces together.", "The slab is bare and stoichiometric. A learned potential (PET-OMat) chose its cut and starting positions, from which r²SCAN relaxed it, with its middle held. A reconstruction may have been missed.", "The values leave out spin–orbit coupling.", "The remaining notes are on the crystal's structure and ground state.", "In our tests on compounds of Rh, Ir, Pd, Pt or Au with oxygen or a halogen, the gap in r²SCAN was typically 30 to 50% narrower than HSE06's, which may itself be too wide."], "structure": {"cell": {"a": 5.215, "c": 5.342}, "sites": [["Sr", "1a", 0, 0, 0], ["Pd", "1d", "1/3", "2/3", 0.5], ["W", "1f", "2/3", "1/3", 0.5], ["O", "6l", 0.3824, 0.0112, 0.702]], "relaxed_in": "r²SCAN", "starting_structure": "a calculated one from the Alexandria database", "slab": {"atoms": 81, "thickness_A": 16.8, "surface_cell": {"a": 7.47, "b": 9.03, "gamma": 90.0}}}, "values": {"surface_energy_J_per_m2": 0.96, "ionisation_energy_eV": 7.14, "electron_affinity_eV": 5.21, "ionisation_energy_hse06_eV": 8.07, "electron_affinity_hse06_eV": 4.9, "gap_at_face_eV": 0.81, "empty_surface_states_below_conduction_bottom_eV": 1.12, "tensile_surface_stress_averaged_over_directions_N_per_m": 0.4, "outer_atoms_move_out_from_slab_middle_A": {"O": 0.14}}, "ground_state": {"method": "r²SCAN", "program": "dft", "energy_above_hull_meV_per_atom": 86, "magnetic_order": "none"}, "notes_on_the_results": {"notes": ["Another cut of this face gives 1.0 J/m²."]}, "run_times": {"this_property": ["The learned potential PET-OMat, first guess at the structure, which DFT may not use (9 atoms): 6 s on 4 vCPUs (AMD EPYC).", "The learned potential PET-OMat, screening and relaxations of candidate slabs, 5 runs (at most 128 atoms): from 82 s (1 face) to 6.5 min (13 faces) on 16 vCPUs, summing to 13 min.", "r²SCAN single point, 20 runs: from 26 s (54 atoms, 12 k-points, cell with vacuum) to 8.0 min (90 atoms, 44 k-points, cell with vacuum) on 16 vCPUs, summing to 34 min.", "r²SCAN single point, 7 runs: from 19 s (9 atoms, 84 k-points) to 66 s (36 atoms, 6 k-points, cell with vacuum) on 4 vCPUs (Intel Xeon), summing to 4.6 min.", "r²SCAN relaxation in a fixed cell, 8 runs (cell with vacuum): from 37 s (36 atoms, 6 k-points, 8 steps) to 2.0 min (72 atoms, 8 k-points, 8 steps) on 16 vCPUs, summing to 10 min.", "r²SCAN single point with band energies, 4 runs (cell with vacuum): from 2.5 min (81 atoms, 16 k-points, bands at 14 k-points) to 2.7 min (72 atoms, 12 k-points, bands at 18 k-points) on 16 vCPUs (Intel Xeon), summing to 10 min.", "r²SCAN single point with band energies, 2 runs (9 atoms, bands at 1 k-point): 10 s (4×4×4 k-mesh) and 11 s (81 k-points) on 4 vCPUs (Intel Xeon).", "HSE06 single point with band energies (9 atoms, 81 k-points, bands at 2 k-points): 24 s on 16 vCPUs (Intel Xeon).", "HSE06 single point, 4 runs (6 k-points, cell with vacuum): from 1.7 min (36 atoms) to 4.7 min (54 atoms) on 16 vCPUs (Intel Xeon), summing to 13 min.", "Together these used 22 vCPU-hours.", "These runs were for 7 cuts of its faces together."]}}